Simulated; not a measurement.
{"formula": "MnNi15Ge4", "space_group": "P4/mmm", "property": "plasma frequency and Fermi velocity", "method": {"name": "r²SCAN", "program": "The DFT code and BoltzTraP2 26.3.1", "known_error": "In our tests on 28 metals, its plasma frequencies missed the measured ones by 13% in the median and were mostly too high, most of all in the magnets Fe and FeSn, at 1.7 and 2.6 times the measured."}, "notes": ["BoltzTraP2 interpolated the bands from 630 irreducible k-points. The sums over the Fermi surface are at 300 K, without spin–orbit coupling. The plasma frequency is Drude's, unscreened. All electrons are taken to have one mean free path λ, which isn't calculated. Correlations that make electrons heavier are left out.", "These are the figures of the magnetic order that is given, and can change much with that order.", "The remaining notes are on the crystal's structure and ground state.", "r²SCAN can give a metal moments that are too large, or that the real one lacks, and can choose the wrong order."], "caution": "The crystal's structure or ground state is in some doubt; see the notes after the results.", "values": {"plasma_frequency_eV": 2.04, "rms_fermi_velocity_1e5_m_per_s": 1.78, "resistivity_times_mean_free_path_1e-16_ohm_m2": 26.1, "lowest_plasma_frequency_eV": 1.56, "highest_plasma_frequency_eV": 2.24, "resistivity_times_mean_free_path_along_best_axis_1e-16_ohm_m2": 21.7, "resistivity_times_mean_free_path_along_worst_axis_1e-16_ohm_m2": 43.4, "spin_polarisation_of_current_percent": 42}, "structure": {"cell": {"a": 3.54, "c": 17.682}, "sites": [["Mn", "1a", 0, 0, 0], ["Ni", "1c", 0.5, 0.5, 0], ["Ni", "2e", 0, 0.5, 0.5], ["Ni", "2h", 0.5, 0.5, 0.2017], ["Ni", "2h", 0.5, 0.5, 0.4004], ["Ni", "4i", 0, 0.5, 0.1008], ["Ni", "4i", 0, 0.5, 0.3003], ["Ge", "2g", 0, 0, 0.1994], ["Ge", "2g", 0, 0, 0.4003]], "relaxed_in": "r²SCAN", "starting_structure": "a calculated one from the Alexandria database"}, "ground_state": {"method": "r²SCAN", "program": "dft", "energy_above_hull_meV_per_atom": 9, "magnetic_order": "ferromagnetic", "kind_of_order_is_decided_in_this_method": false}, "notes_on_the_results": {"notes": ["The plasma frequency is 2.24 eV in the ab plane and 1.56 along c, with a root mean square of 2.04.", "The resistivity times λ is 21.7 × 10⁻¹⁶ Ω m² in the ab plane and 43.4 along c, with a harmonic mean of 26.1.", "The mean plasma frequency is 1.72 eV for the majority spin and 1.10 eV for the minority spin, which add in squares. In these sums the two spins have 0.12 and 0.44 states per eV and atom, with root-mean-square velocities of 3.22 and 1.08 × 10⁵ m/s. With one relaxation time, the current's spin polarisation is 42%, in favour of the majority spin.", "The remaining notes are on the crystal's structure and ground state.", "The magnetic order is undecided, since the lowest states are too close to rank with confidence."]}, "run_times": {"this_property": ["r²SCAN single point with band energies, 13 runs (20 atoms, 968 k-points, spin-polarised): from 49 s (bands at 45 k-points) to 4.3 min (bands at 210 k-points) on 16 vCPUs, summing to 24 min.", "BoltzTraP2, band interpolation and Boltzmann transport, 4 runs (20 atoms): from 6 s (30 bands, 45 irreducible k-points) to 10 s (30 bands, 630 irreducible k-points) on 4 vCPUs (Intel Xeon), summing to 29 s.", "Together these used 6.3 vCPU-hours."]}}